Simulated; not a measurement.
{"formula": "Sc2Mo3Si4", "space_group": "Pnma", "property": "Bader charges", "method": {"name": "r²SCAN, with Bader's analysis of the density", "program": "our DFT code", "known_error": "In our tests on over 100 crystals, our DFT code's and VASP's mean charges of an element differed by 0.01 e in the median, and by about 0.3 e at most, in perchlorates, where our DFT code's match a calculation with all the electrons."}, "notes": ["Sites are numbered by element in the order of the structure's list, and are given only where an element's atoms differ by 0.05 e or more.", "A Bader charge is not an oxidation state: in a salt it's usually smaller, and in an alloy it also counts how the atoms share the space.", "Our own script averages the atoms' charges, and gives any maximum of the density on a bond between two like atoms of a non-metal or metalloid to those atoms.", "Electrons between the atoms, as in an electride, count as an atom's unless the density has a maximum there."], "caution": "The crystal's structure or ground state is in some doubt; see the notes after the results.", "structure": {"cell": {"a": 6.539, "b": 12.628, "c": 6.774}, "sites": [["Sc", "8d", 0.0032, 0.0929, 0.1697], ["Mo", "4c", 0.1651, 0.25, 0.4943], ["Mo", "8d", 0.1708, 0.6236, 0.3334], ["Si", "4c", 0.0329, 0.25, 0.8749], ["Si", "4c", 0.299, 0.25, 0.1383], ["Si", "8d", 0.1642, 0.0449, 0.5372]], "relaxed_in": "r²SCAN", "starting_structure": "a calculated one from the Materials Project"}, "values": {"mean_charges_e": {"Sc": 1.53, "Mo": 0.13, "Si": -0.86}, "charges_of_unlike_sites_e": {"Mo1": 0.19, "Mo2": 0.1, "Si1": -0.69, "Si2": -0.9, "Si3": -0.93}, "mean_basin_volumes_Å3": {"Sc": 10.7, "Mo": 16.4, "Si": 17.4}}, "ground_state": {"method": "r²SCAN", "program": "our DFT code", "energy_above_hull_meV_per_atom": 0, "magnetic_order": "none"}, "notes_on_the_results": {"notes": ["The remaining notes are on the crystal's structure and ground state.", "Learned potentials relaxed some other structures of this formula and put them higher, and DFT didn't calculate them, so one may still be lower."]}, "run_times": {"this_property": ["Our DFT code, r²SCAN single point with Bader charges (36 atoms, 180 k-points): 45 s on 16 vCPUs (AMD EPYC)."]}}